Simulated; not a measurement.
{"formula": "RbCdBrCl2", "space_group": "P4/mmm", "property": "band gap", "method": {"name": "HSE06, without phonons or spin–orbit coupling, but for the values that name the coupling", "program": "dft", "known_error": "In our tests on 31 oxides and halides of Zn, Cd, Ga, In, Ge, Sn or Sb, HSE06's gap was nearly always narrower than the measured one, by 0.55 eV on average."}, "structure": {"cell": {"a": 5.182, "c": 5.461}, "sites": [["Rb", "1a", 0, 0, 0], ["Cd", "1d", 0.5, 0.5, 0.5], ["Br", "1c", 0.5, 0.5, 0], ["Cl", "2e", 0, 0.5, 0.5]], "relaxed_in": "r²SCAN+rVV10", "starting_structure": "a calculated one from the Alexandria database"}, "values": {"band_gap_eV": 2.68, "gap_type": "indirect", "valence_top_at": "A", "conduction_bottom_at": "Γ", "least_direct_gap_eV": 3.42, "least_direct_gap_at": "Γ", "band_gap_with_spin_orbit_eV": 2.64}, "ground_state": {"method": "r²SCAN+rVV10", "program": "dft", "energy_above_hull_meV_per_atom": 36, "band_gap_eV": 2.1, "magnetic_order": "none"}, "notes_on_the_results": {"notes": ["The gap with spin–orbit coupling is HSE06's, less the 0.04 eV that the coupling takes from the gap in r²SCAN on this structure."]}, "run_times": {"this_property": ["HSE06 single point with band energies (5 atoms, 5×5×5 k-mesh, bands at 4 k-points): 16 s on 16 vCPUs (Intel Xeon).", "r²SCAN single point, 2 runs (5 atoms): 5 s (5×5×5 k-mesh) and 5 s (250 k-points) on 4 vCPUs (Intel Xeon).", "r²SCAN single point with band energies, 2 runs (5 atoms, 5×5×5 k-mesh): 5 s (bands at 13 k-points) and 10 s (bands at 58 k-points) on 4 vCPUs.", "r²SCAN+SOC single point with band energies (5 atoms, 5×5×5 k-mesh, with a search for the band edges over many further k-points): 6 s on 16 vCPUs (Intel Xeon).", "Together these used 7.5 vCPU-minutes.", "Of these, the runs added for a study of the band edges with spin–orbit coupling (methods run: r²SCAN, r²SCAN+SOC) used 3.3 vCPU-minutes.", "A calculation may also rest on runs that weren't added for it."]}}